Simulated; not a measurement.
{"formula": "Li8As2Po", "space_group": "Immm", "property": "Bader charges", "method": {"name": "r²SCAN, with Bader's analysis of the density", "program": "our DFT code", "known_error": "In our tests on over 100 crystals, our DFT code's and VASP's mean charges of an element differed by 0.01 e in the median, and by about 0.3 e at most, in perchlorates, where our DFT code's match a calculation with all the electrons."}, "notes": ["A Bader charge is not an oxidation state: in a salt it's usually smaller, and in an alloy it also counts how the atoms share the space.", "Our own script averages the atoms' charges, and gives any maximum of the density on a bond between two like atoms of a non-metal or metalloid to those atoms.", "The values leave out spin–orbit coupling.", "The remaining notes are on the crystal's structure and ground state.", "Nearly all the compounds of Po from which the hull is built are copies of like elements' compounds, so a missing competing phase is likelier than usual.", "Without spin–orbit coupling, the gap in r²SCAN of a compound of Pb, Bi or Po can be far wider than the real one, as it is in PbTe and Bi₂Te₃.", "With spin–orbit coupling a gap in r²SCAN is usually too narrow, so it needn't be nearer the real one than the gap without."], "structure": {"cell": {"a": 4.358, "b": 6.475, "c": 13.299}, "sites": [["Li", "4g", 0, 0.3038, 0], ["Li", "4i", 0, 0, 0.172], ["Li", "8l", 0, 0.2217, 0.3323], ["As", "4j", 0.5, 0, 0.3214], ["Po", "2b", 0, 0.5, 0.5]], "relaxed_in": "r²SCAN", "starting_structure": "a guess, made by putting other elements into another crystal's structure, with its cell estimated from like compounds, by learned potentials and a fit to DFT's volumes"}, "values": {"mean_charges_e": {"Li": 0.86, "As": -2.54, "Po": -1.83}, "mean_basin_volumes_Å3": {"Li": 3.9, "As": 50.3, "Po": 56.0}}, "ground_state": {"method": "r²SCAN", "program": "our DFT code", "energy_above_hull_meV_per_atom": 36, "magnetic_order": "none"}, "run_times": {"this_property": ["Our DFT code, r²SCAN single point with Bader charges (11 atoms, 192 k-points): 16 s on 4 vCPUs (Intel Xeon)."]}}